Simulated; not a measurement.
{"film": "amorphous In–Ga oxide (In:Ga = 3:1)", "defect": "an oxygen vacancy", "method": "Plane-wave PAW DFT in VASP 6.6.1, with the potentials In_d, Ga_d_GW, Zn, O and H, at 450 eV, in a periodic amorphous cell of about 72 metal atoms, made self-consistent at the one k-point (¼, ¼, ¼). Each run begins with a rough one in PBEsol, which in a charged cell gives a BRMIX warning, as it starts from neutral atoms. Every run is a single point at a structure that r²SCAN relaxed in our DFT code, in a cell that a learned potential had quenched. A defect's structure is a minimum from a search about one site. It needn't be the lowest there, nor its charge the stable one. The cell has one defect for about 100 O, and a uniform background cancels any charge. Its O are matched to the perfect film's by the least movement, which also names any vacant site, and a distance from the defect is from the nearest of that site and its H. r²SCAN and LAK are meta-GGAs, and HSE06 is a screened hybrid. A quadrupole coupling, as NMR sees it, is C_Q = eQV_zz/h, where V_zz is the largest principal value in size of the electric field gradient at the nucleus, with the atoms at rest and no spin. η is that tensor's asymmetry, from 0 to 1, and near 1 the sign of C_Q means little. Q is 2.85783 for ²H, −25.58 for ¹⁷O, 772 for ¹¹⁵In, 107 for ⁷¹Ga and 122 for ⁶⁷Zn, in mb (Pyykkö, Mol. Phys. 116, 1328, 2018), the last good to 8%. The cores are frozen, so their polarisation is left out. The atoms described are any H, any hydroxyl's O, the nearest metal to any H on metal and, where electrons are trapped, the nearby metal or pair of metals whose spheres gain most s electrons in r²SCAN. Beside an H, those must also match the metals that hold the electrons in our DFT code. If that leaves no O or no metal, the most changed one is added, which is that within 4 Å whose 1s level the defect moves most, up or down. In, Ga and Zn count as bonded to O within 2.65, 2.35 and 2.5 Å, and to H within 2.45, 2.2 and 2.25, and H to O within 1.3.", "film's_making": "The film is modelled by 8 cubic, periodic and stoichiometric cells of 180 atoms, with no surface and no hydrogen of their own. A learned potential cooled each from a melt, at 10 K/ps from 1,900 to 700 K, at no pressure. r²SCAN relaxed the cells to zero pressure, though a cube keeps a shear stress of about 1 GPa, and aged them: it put a vacancy (neutral, and +2) or a proton at each O, or a hydride beside each metal atom, relaxed, undid that and relaxed again, and kept any form that was over 0.04 eV lower with no O–O or metal–metal bond. A wider search can still find lower ones. A sputtered or ALD film isn't made so, and its structure may differ.", "known_errors": "Against PySCF's r²SCAN with all electrons in 11 small molecules, the gradients at In, Ga and Zn were on average 10 to 12% too small with the usual potentials, and 2 to 4% with semicore ones, which free the next s and p shells. With either they were about 4% too small at O, and 3% too large at H. In four cells of amorphous InGaZnO₄, semicore potentials raised In's by 10%, Ga's by 9% and Zn's by 4%. No value here is corrected for that. In five defects' cells with the usual potentials, a cutoff of 600 eV or four k-points moved an element's in r²SCAN by under 1% on average. No larger cell was tried, and no second code has repeated a film.", "lab_check": "Against seven measured couplings of Zn, Ga and O in crystalline oxides and hydroxides, r²SCAN's median miss was 20%, which misses our bar of 15%, LAK's 20% and HSE06's 18%. r²SCAN's were 20 to 26% too small at three Ga, 43% at the one Zn, and up to 17% too large at three O. With semicore potentials, which we tried afterwards, its median miss was 18%. We found none at In or H, or in a film.", "series": "Quadrupole couplings: oxygen vacancies in amorphous In–Ga oxide (In:Ga = 3:1)", "cell": {"name": "cell 1, site 102", "atoms_with_no_defect": "In54 Ga18 O108", "side_Å": 13.27, "film's_density_g/cm³": 6.51}, "charge": "0", "metals_about_the_vacant_site_in_the_perfect_film": "In2Ga2", "atoms_within_4_Å_of_the_defect_or_described_below,_by_their_numbers_in_this_cell,_xyz_in_Å": "the vacant site: 0.00 0.00 0.00; Ga 57: 0.61 -0.43 1.61; In 53: -1.77 0.56 0.42; Ga 61: -0.50 -1.36 -1.68; O 118: -0.11 0.22 -2.56; In 32: 0.48 2.02 -1.65; O 81: 1.54 2.20 0.22; O 158: 2.43 -0.50 1.11; O 92: -2.29 -0.91 -1.18; O 123: -0.43 -2.84 -0.58; O 73: -1.33 2.52 -0.71; O 111: -0.06 -2.01 2.29; O 164: 2.07 -1.88 -1.43; Ga 56: 3.05 1.19 0.58; O 169: 0.92 0.61 3.14; O 168: -2.06 1.90 2.01; O 101: -2.90 -1.01 1.62; In 46: -2.94 -2.58 0.12; In 50: -0.97 3.59 1.21", "about_this_form": ["In r²SCAN this form's highest filled level lies over the conduction edge or within 0.3 eV of it, so in a larger cell the band may take its electrons."], "nuclei": [{"nucleus": "¹⁷O of atom 118", "is": "the most changed O within 4 Å", "neighbours_(and_how_many_O_each_metal_has)": "Ga at 1.84 Å (4 O), In at 2.11 Å (5 O), In at 2.21 Å (6 O)", "from_the_defect_Å": 2.57, "in_the_perfect_film": "Ga at 1.89 Å (5 O), In at 2.11 Å (6 O), In at 2.15 Å (6 O)", "moved_from_there_Å": 0.17, "in_the_perfect_film_in_r²SCAN": {"C_Q_MHz": 3.83, "η": 0.48}, "C_Q_MHz": {"r²SCAN": 5.26, "LAK": 4.94, "HSE06": 5.46}, "η": {"r²SCAN": 0.14, "LAK": 0.15, "HSE06": 0.12}}, {"nucleus": "¹¹⁵In of atom 53", "is": "a metal with a share of the trapped electrons", "neighbours": "O at 2.10, 2.24, 2.28, 2.31 and 2.35 Å; nearest metal Ga at 2.83 Å", "from_the_defect_Å": 1.9, "in_the_perfect_film": "O at 2.06, 2.15, 2.16, 2.17, 2.23 and 2.25 Å; nearest metal Ga at 3.09 Å", "moved_from_there_Å": 0.32, "s_electrons_gained_in_r²SCAN": 0.09, "in_the_perfect_film_in_r²SCAN": {"C_Q_MHz": 173, "η": 0.92}, "C_Q_MHz": {"r²SCAN": 161, "LAK": 171, "HSE06": 176}, "η": {"r²SCAN": 0.57, "LAK": 0.54, "HSE06": 0.53}}, {"nucleus": "⁷¹Ga of atom 57", "is": "a metal with a share of the trapped electrons", "neighbours": "O at 1.84, 1.87 and 1.89 Å; nearest metal In at 2.83 Å", "from_the_defect_Å": 1.77, "in_the_perfect_film": "O at 1.81, 1.85, 1.86 and 1.89 Å; nearest metal Ga at 3.05 Å", "moved_from_there_Å": 0.25, "s_electrons_gained_in_r²SCAN": 0.07, "in_the_perfect_film_in_r²SCAN": {"C_Q_MHz": 19.0, "η": 0.56}, "C_Q_MHz": {"r²SCAN": -10.5, "LAK": 10.4, "HSE06": -10.6}, "η": {"r²SCAN": 0.77, "LAK": 0.87, "HSE06": 0.84}}], "other_atoms_within_4_Å": {"columns": "the atom (and its neighbours), its distance from the defect in Å, C_Q in MHz in the perfect film in r²SCAN, the same here in r²SCAN, LAK and HSE06, and η here in r²SCAN", "rows": ["Ga 61 (4 O, was 5 O) 2.22 24.3 33.7 33.8 34.7 0.77", "In 32 (5 O, was 6 O) 2.65 289 264 259 276 0.78", "O 81 (In2Ga) 2.70 4.27 4.17 3.98 4.34 0.35", "O 158 (InGa2) 2.72 4.52 4.79 4.49 5.00 0.24", "O 92 (In3Ga) 2.73 -2.03 -1.98 -1.87 -2.12 0.76", "O 123 (In3Ga) 2.93 3.60 -4.08 -3.87 -4.23 0.90", "O 73 (In4) 2.94 0.91 1.63 1.48 1.72 0.37", "O 111 (In2Ga) 3.04 5.08 4.70 4.34 5.02 0.69", "O 164 (In3) 3.14 -3.90 -3.51 -3.33 -3.72 0.60", "Ga 56 (4 O) 3.33 13.6 -10.5 -10.5 -10.8 0.79", "O 169 (In2Ga) 3.33 6.09 5.91 5.43 6.19 0.51", "O 168 (In4) 3.45 -1.27 -1.96 -1.81 -1.92 0.56", "O 101 (In4) 3.47 1.53 1.25 1.19 -1.35 0.92", "In 46 (6 O) 3.91 248 320 318 335 0.71", "In 50 (5 O) 3.92 222 -205 -204 -217 0.89"]}, "run_times": ["r²SCAN ground state, with core levels and field gradients, in VASP, 2 runs (179 to 180 atoms): 541 to 640 s each on 16 vCPUs (AMD EPYC, Intel Xeon).", "LAK ground state, with core levels and field gradients, in VASP (179 atoms): 962 s on 16 vCPUs (AMD EPYC).", "HSE06 ground state, with core levels and field gradients, in VASP (179 atoms): 3,027 s on 16 vCPUs (AMD EPYC)."]}